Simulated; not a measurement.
{"formula": "BaTe4O9", "space_group": "C2/c", "property": "relaxed structure and ground state", "method": {"name": "PBE+D3", "program": "dft", "in_general": "The crystal is relaxed with density functional theory in a plane-wave PAW code, using PBE+D3, with spin. That is PBE, a GGA functional, with the D3(BJ) correction for dispersion forces. DFT starts from a learned potential's guess (PET-MAD or PET-OMat) where that lies near the starting structure, and from the starting structure too where the guess goes far. A few collinear magnetic orders are tried wherever a moment survives, and the relaxation keeps the starting symmetry unless such an order lowers it. All this is at 0 K, for perfectly ordered crystals, without zero-point energy, spin–orbit coupling or a Hubbard U."}, "values": {"volume_Å3_per_atom": 16.89, "density_g_per_cm3": 5.56, "formation_energy_eV_per_atom": -1.401, "band_gap_eV": 2.98, "least_direct_gap_eV": 3.12, "magnetic_order": "none"}, "structure": {"cell": {"a": 19.705, "b": 4.474, "c": 23.131, "beta": 111.95}, "sites": [["Ba", "8f", 0.2093, 0.2025, 0.1593], ["Te", "8f", 0.0376, 0.3304, 0.654], ["Te", "8f", 0.0843, 0.3551, 0.5109], ["Te", "8f", 0.1121, 0.1631, 0.2836], ["Te", "8f", 0.1966, 0.0066, 0.4513], ["O", "8f", 0.0061, 0.4925, 0.0566], ["O", "8f", 0.055, 0.261, 0.1832], ["O", "8f", 0.087, 0.2368, 0.7485], ["O", "8f", 0.1133, 0.2661, 0.4341], ["O", "8f", 0.1254, 0.2786, 0.6418], ["O", "8f", 0.1346, 0.2859, 0.0315], ["O", "8f", 0.1673, 0.0931, 0.8618], ["O", "8f", 0.2019, 0.2228, 0.2753], ["O", "8f", 0.2366, 0.1871, 0.5523]], "relaxed_in": "PBE+D3", "starting_structure": "a measured one from the Crystallography Open Database", "before_relaxation": {"space_group": "C2/c", "cell": {"a": 19.535, "b": 4.51, "c": 23.302, "beta": 112.96}, "sites": [["Ba", "8f", 0.2089, 0.2107, 0.1594], ["Te", "8f", 0.0375, 0.3275, 0.6524], ["Te", "8f", 0.0836, 0.3452, 0.5083], ["Te", "8f", 0.1106, 0.1676, 0.2807], ["Te", "8f", 0.1973, 0.0111, 0.4479], ["O", "8f", 0.006, 0.4947, 0.0564], ["O", "8f", 0.0568, 0.2752, 0.182], ["O", "8f", 0.0871, 0.2217, 0.7457], ["O", "8f", 0.112, 0.2554, 0.4341], ["O", "8f", 0.125, 0.2687, 0.6415], ["O", "8f", 0.1365, 0.3125, 0.0308], ["O", "8f", 0.1646, 0.0807, 0.8602], ["O", "8f", 0.2016, 0.2295, 0.2758], ["O", "8f", 0.2388, 0.1763, 0.5533]]}}, "measured": ["Measured at an unlisted temperature: a = 19.535 Å, b = 4.510 Å, c = 23.302 Å and β = 112.96° (Johnston and Harrison, Journal of the American Chemical Society, 2002; COD 4114761). The relaxed volume is 0.1% larger. In the measured cell, the relaxed fractional coordinates put every atom within 0.13 Å of its measured place."], "notes_on_the_results": {"notes": ["Relaxed BaTe₄O₉: space group C2/c, 56 atoms in the primitive cell, 16.89 Å³ per atom, 5.56 g/cm³", "Neighbours: Ba has 9 O at 2.65 to 3.30 Å [2 more O at 3.79 to 3.86 Å]. Te1 and Te2 have 4 O at 1.85 to 2.28 Å. Te3 has 4 O at 1.87 to 2.21 Å. Te4 has 4 O (3 at 1.92 to 1.98 and 1 at 2.31 Å). O1 has 3 Te (1 at 1.98, 1 at 2.25 and 1 at 2.28 Å). O2 and O9 have 2 Te (1 at 1.92 to 1.93 and 1 at 2.21 to 2.31 Å) (101 to 121° apart) and 1 Ba at 3.23 to 3.30 Å. O3 and O4 have 2 Te at 1.93 to 2.10 Å (115 to 125° apart). O5 has 1 Te at 1.87 Å and 2 Ba at 2.65 and 2.79 Å. O6 has 1 Te at 1.85 Å and 1 Ba at 2.79 Å. O7 has 2 Te at 1.98 and 2.07 Å (130° apart) and 1 Ba at 2.81 Å. O8 has 1 Te at 1.87 Å and 3 Ba (1 at 2.74, 1 at 2.82 and 1 at 2.96 Å).", "Formation energy: −1.401 eV per atom, from bcc Ba (space group Im-3m), trigonal Te (space group P3_121) and O₂ molecules.", "Magnetism: no moments survive from a start with parallel spins.", "Band gap (PBE+D3): 2.98 eV, indirect, from the zone-boundary point k = (0.5, 0.5, 0) to the zone-boundary point k = (1, 0, 0). The least direct gap is 3.12 eV, at a point near k = (0.57, 0.44, 0.23). Here k is in the reciprocal axes of the conventional cell."]}, "run_times": {"this_calculation": ["The learned potential PET-MAD, first guess at the structure, which DFT may not use (56 atoms): 16 s on 4 vCPUs (AMD EPYC).", "PBE+D3 single point, 2 runs (56 atoms): 24 s (12 k-points, spin-polarised) and 56 s (54 k-points) on 16 vCPUs.", "PBE+D3 relaxation (56 atoms, 12 k-points, 10 steps): 22 s on 16 vCPUs (AMD EPYC).", "PBE+D3 single point with band energies, 4 runs (56 atoms, 12 k-points): from 24 s (bands at 42 k-points) to 62 s (bands at 45 k-points) on 16 vCPUs, summing to 3.0 min.", "s-dftd3, D3 dispersion energies at several volumes (56 atoms): 2 s on 4 vCPUs (AMD EPYC).", "Together these used 76 vCPU-minutes."]}}